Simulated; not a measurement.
{"property": "adsorption energy", "adsorbate": "BH3", "adsorbate_name": "borane", "adsorbate_formula": "H3B", "surface": "bare C54-TiSi₂(001)", "series": ["Adsorption of compounds of B on bare C54-TiSi₂(001), changing the ligands", "Adsorption of the compounds MH3 on bare C54-TiSi₂(001), changing the central atom M", "Adsorption of BH3 on bare silicides and aluminides, changing the compound"], "definition": "The energy of the slab with one adsorbate, less those of the relaxed clean slab and the free adsorbate, so that a negative one means binding. It has no zero-point, thermal or spin–orbit term.", "method": "Plane-wave PAW DFT, with a dipole correction and Gaussian smearing of 0.2 eV, extrapolated to none. r²SCAN+rVV10 relaxed the slabs at a cutoff of 570 eV with a shifted 2×2 mesh, and their energies are single points with a Γ-centred 3×3 mesh. rev-vdW-DF2, vdW-DF2, optB88-vdW and RPBE each relaxed the lowest structure and its references again, with no search of its own (so a looser form may be lower in it) and with the slab scaled to its own lattice, at 510 eV (570 for vdW-DF2 and optB88-vdW). The free adsorbate is in a box, at Γ with 0.01 eV of smearing. The DFT code's cutoffs are the middle of a smooth edge, and its single points have its search for lower electronic states. The slab's runs have no spin.", "slab": "The slab was cut from the bulk crystal, with 4 atomic layers. The lowest 2 are held at the bulk's places. Its cell has 32 Ti and 64 Si, and one adsorbate on one side, which is 0.64 per nm².", "search": "The learned potential PET-MAD with D3 and another learned potential proposed poses from 208 starts and 48 further moves. DFT took a few steps in 10 trials, and went on to relax 4. The search was for the whole molecule, and didn't look for its reactions, whose products may lie much lower. Starts were put in contact, so a barrier may lie between the gas and a structure here.", "known_errors": "This sort of face wasn't checked against measurements. On others r²SCAN+rVV10 mostly bound small adsorbates too strongly, with mean errors of 23% for atoms, radicals and CO on bare metals, 31% for other molecules there and 41% on bare conducting compounds. Against the RPA on its own structures, on Cu, Ru, Mo and TiN, r²SCAN+rVV10 bound molecules more strongly by 0.42 eV on average (44%, in 38 cases), and atoms and radicals by 0.45 eV (12%, in 17). rev-vdW-DF2 did so by 21% and 13%. In 70 random cases, two searches that were at least as thorough as this one differed by over 0.05 eV in five (by up to 1.2 eV, or about 50%), and in a sixth only one of them found a minimum with the molecule whole. So a lower structure is missed in a few per cent or more. In 25 cases, 1.3 to 2 times the area moved the energy by 0.02 eV on average (1%), and 0.19 at most. On ten metallic faces two more held layers moved CO's and O's energies by 0.06 eV on average (2%), and by 0.13 at most.", "notes": ["This four-layer slab takes a slight (2×1) distortion, which is calculated and not a measured one.", "The energies count from a single molecule, but its vapour can be largely dimers or larger clusters, from which it would bind less strongly.", "The energies here count from a higher, metastable form."], "doubts": ["Some of these results are doubtful; see the notes after them."], "adsorption_energy_eV": {"r²SCAN+rVV10": -2.29, "rev-vdW-DF2": -2.1, "vdW-DF2": null, "optB88-vdW": -2.18, "RPBE": -1.7}, "why_null": {"vdW-DF2": "The slab doesn't keep its form in that functional, where atoms of the clean one moved by up to 1.6 Å."}, "agreement": "The 4 functionals agree on the sign. They span 0.59 eV, or 26% of r²SCAN+rVV10's value.", "the_same_from_half_of_B2H6_eV": {"r²SCAN+rVV10": -1.21, "rev-vdW-DF2": -1.08, "vdW-DF2": null, "optB88-vdW": -1.22, "RPBE": -0.73}, "in_r²SCAN+rVV10": {"geometry": {"about": "A bond here is a distance within 0.4 Å of the sum of two covalent radii, or 0.3 Å with H.", "binding": "Its B is bonded to 1 Si and 2 Ti of the surface; 2 of its H are each bonded to 1 Ti of the surface. Within the slab 2 Si–Si and 3 Si–Ti bonds opened and 1 Si–Ti and 2 Si–Si bonds formed.", "bonds_to_the_surface": {"adsorbate B (which had bonds to 3 H) to surface Si": {"ang": [2.01], "bond_index_ICOBI": [0.88]}, "adsorbate H (which had bonds to 1 B) to surface Ti": {"ang": [2.08, 2.09], "bond_index_ICOBI": [0.12, 0.11]}, "adsorbate B (which had bonds to 3 H) to surface Ti": {"ang": [2.75, 2.8], "bond_index_ICOBI": [0.17, 0.13]}}, "height_of_its_lowest_B_over_the_outermost_Si_and_Ti_ang": 1.51, "its_most_changed_bonds_free_and_adsorbed_ang": {"B–H": [[1.19, 1.26], [1.19, 1.246], [1.191, 1.205]]}, "angles_free_and_adsorbed_deg": {"at its bonded B": [[120.0, 120.0, 120.0], [103.5, 109.0, 110.2]]}, "largest_move_in_the_slab_but_for_H_ang": {"Si": 1.51}, "shortest_distance_to_its_periodic_images_ang": 10.75}, "parts_of_the_energy_eV": {"straining_the_slab": 0.41, "straining_the_adsorbate": 1.22, "joining_the_two_in_those_shapes": -3.92}, "rVV10's_term_within_the_whole_eV": -0.11, "bader_charges_e": {"net_on_the_adsorbate's_atoms": -1.08, "at_its_closest_bonds_before_and_after": {"surface Si": [-0.58, 0.1], "adsorbate H (which had bonds to 1 B)": [-0.65, -0.64], "adsorbate B (which had bonds to 3 H)": [1.93, 0.77], "surface Ti": [1.23, 1.29]}}, "dipole_of_the_free_adsorbate_debye": 0.0, "work_function_clean_and_covered_eV": [3.84, 4.1], "d_band_centre_of_the_clean_site_from_the_fermi_level_eV": {"Ti": 0.96}, "vibrations": {"about": "Harmonic and unscaled. The slab is fixed but for atoms bonded to the adsorbate (unless 6.5 or more times as heavy as their partner), so some modes are partly the slab's. The zero-point change is with all of it fixed. The adsorbed list has only modes with over 12% of their kinetic energy on the adsorbate. Modes against the surface are rough, and those under 100 cm⁻¹ aren't listed.", "free_per_cm": [2690, 2689, 2552, 1195, 1195, 1156], "adsorbed_per_cm": [2502, 2188, 2092, 1177, 1120, 1013, 752, 627, 567, 384, 293, 278, 233, 228, 192], "change_of_zero_point_energy_on_adsorption_eV": 0.08}, "other_relaxed_structures": [{"binding": "Its B is bonded to 1 Si and 1 Ti of the surface; 2 of its H are each bonded to 1 Ti of the surface. Within the slab 2 Si–Si and 2 Si–Ti bonds opened and 1 Si–Ti and 1 Si–Si bonds formed.", "closest_bonds": ["adsorbate B (which had bonds to 3 H) to surface Ti, 2.23 Å", "adsorbate H (which had bonds to 1 B) to surface Ti, 2.00 Å"], "energy_from_the_same_zero_eV": -2.18}, {"binding": "Its B is bonded to 1 Si and 1 Ti of the surface; 1 of its H is bonded to 1 Ti of the surface.", "closest_bonds": ["adsorbate B (which had bonds to 3 H) to surface Ti, 2.49 Å", "adsorbate H (which had bonds to 1 B) to surface Ti, 1.98 Å"], "energy_from_the_same_zero_eV": -1.99}], "structure": {"about": "In Å, from the slab's nearest atom, with z along the outward normal.", "cell_ang": [[12.547, 0.0, 0.0], [-1.763, 12.492, 0.0], [0.0, 0.0, 23.0]], "adsorbate": ["B -1.30 0.24 1.51", "H -2.19 -0.62 1.64", "H -0.63 0.26 2.51", "H -1.94 1.32 1.39"], "nearest_atoms_of_the_slab": ["Si 0.00 0.00 0.00", "Ti -1.07 2.58 0.00", "Ti -2.01 -2.00 0.08", "Si -3.94 -0.42 -0.38", "Si -4.50 -2.42 0.93", "Si -3.91 3.26 -0.06", "Si -0.71 1.25 -2.08", "Si 1.61 1.92 -0.05", "Ti -3.42 1.81 -2.08", "Si -2.42 -0.80 -2.17", "Si 0.79 -2.57 -0.02", "Si -5.31 -0.14 -2.26", "Ti -5.80 1.25 -0.08"]}}, "as_the_other_functionals_relaxed_it": {"rev-vdW-DF2": {"lattice_longer_by_percent": 0.6, "binding": "Its B is bonded to 1 Si and 2 Ti of the surface; 2 of its H are each bonded to 1 Ti of the surface. Within the slab 2 Si–Si and 2 Si–Ti bonds opened and 1 Si–Ti and 2 Si–Si bonds formed.", "bond_from_its_B_to_Si_ang": 2.01}, "optB88-vdW": {"lattice_longer_by_percent": 1.0, "binding": "Its B is bonded to 1 Si and 2 Ti of the surface; 2 of its H are each bonded to 1 Ti of the surface. Within the slab 2 Si–Si and 2 Si–Ti bonds opened and 1 Si–Ti and 2 Si–Si bonds formed.", "bond_from_its_B_to_Si_ang": 2.01}, "RPBE": {"lattice_longer_by_percent": 1.3, "bond_from_its_B_to_Si_ang": 2.03}}, "orbital_levels_from_the_vacuum_eV": {"about": "An empty level within 1.2 eV of the vacuum is left out.", "r²SCAN+rVV10": {"free_adsorbate": {"highest_filled": -8.79, "lowest_empty": -2.52}}}, "notes_on_the_results": {"doubts": ["In rev-vdW-DF2 the adsorbate moved the slab otherwise than in r²SCAN+rVV10, by up to 0.8 Å.", "In rev-vdW-DF2 an atom of the slab far from the adsorbate moved by 0.3 Å, so that value may depend on the size of the cell, and compare two forms of the slab.", "In optB88-vdW an atom of the slab far from the adsorbate moved by 0.2 Å, so that value may depend on the size of the cell, and compare two forms of the slab."]}, "runs_below": "They are those on the slab with its adsorbate, and any that ran out of memory. The references' had like inputs, and are left out with their warnings. The first steps were stopped after six on purpose, which the DFT code can call a failure.", "run_times": ["relaxations with a learned potential, and not DFT (100 atoms): 18 s on one shared H100.", "search for poses with the learned potential PET-MAD-S 1.6.0 and D3 (100 atoms): 737 s on 16 vCPUs (AMD EPYC).", "r²SCAN+rVV10 first steps from several poses in the DFT code, 3 runs (100 atoms): 724 to 1,373 s each on 8 vCPUs (AMD EPYC, Intel Xeon).", "r²SCAN+rVV10 relaxation, 2 runs (100 atoms): 308 to 323 s each on 8 vCPUs (Intel Xeon).", "r²SCAN+rVV10 forces at displaced structures, for vibrations, in the DFT code (100 atoms): 7,892 s on 8 vCPUs (Intel Xeon).", "run in the DFT code that needed more memory, 2 runs: 457 to 745 s each on 8 vCPUs (AMD EPYC, Intel Xeon).", "r²SCAN+rVV10 single point (100 atoms): 1,005 s on 16 vCPUs (Intel Xeon).", "r²SCAN+rVV10 single point, 2 runs (100 atoms): 1,036 to 1,136 s each on 8 vCPUs (Intel Xeon).", "rev-vdW-DF2 relaxation (100 atoms): 811 s on 8 vCPUs (Intel Xeon).", "rev-vdW-DF2 single point (100 atoms): 142 s on 8 vCPUs (Intel Xeon).", "vdW-DF2 relaxation (100 atoms): 1,038 s on 8 vCPUs (Intel Xeon).", "vdW-DF2 single point (100 atoms): 172 s on 8 vCPUs (Intel Xeon).", "optB88-vdW relaxation (100 atoms): 262 s on 8 vCPUs (AMD EPYC).", "optB88-vdW single point (100 atoms): 127 s on 8 vCPUs (AMD EPYC).", "RPBE relaxation (100 atoms): 385 s on 8 vCPUs (Intel Xeon).", "RPBE single point (100 atoms): 76 s on 8 vCPUs (AMD EPYC)."]}